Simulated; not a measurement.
{"stack_from_the_bottom_up": "NiSi(010) | MoSi2(110)", "subject": "The electrical resistance and the adhesion of a clean, sharp join of two conductors, as at the floor of a via in a chip's wiring.", "series": ["Sharp joins with NiSi(010) (what changes is the other conductor, and with it the match of the lattices)", "Sharp joins with MoSi2(110) (what changes is the other conductor, and with it the match of the lattices)"], "method": {"structure": "Plane-wave PAW r²SCAN in our DFT code, at 0 K, with a smooth cutoff centred on 480 eV and no spin–orbit coupling. The slab has 262 atoms and 142 Å², with vacuum beyond it and a dipole correction. Its crystals share one plane lattice, at which each bulk was relaxed along the normal. Each lead's outer planes keep that bulk's spacing, and the upper ones move as one block. The rest was relaxed with 6 k-points in the plane and 0.2 eV of Gaussian smearing, without spin.", "search": "The learned potentials PET-MAD-XS and PET-MAD proposed forms, in 1,080 relaxations and short anneals. Those varied each crystal's translation and twin, and the number of each lead's atoms at its face (by whole formula units), which come from or go to its bulk. The first, independent searches ended 0.00 and 0.03 J/m² over PET-MAD's lowest, and others went on from their forms, so a lower one may well exist. r²SCAN relaxed 8 forms, and the lowest that kept both leads' crystals whole is given. The faces, their terminations and orientation, and the repeat were chosen, and not searched. The interfaces were kept sharp, so mixing and reaction weren't tried.", "resistance": "Landauer transmission at zero bias between two semi-infinite perfect crystals, from plane-wave PAW DFT in our DFT code, in r²SCAN, PBEsol and LAK (the meta-GGA of Lebeda, Aschebrock and Kümmel), all on one structure. The junction's potential comes from a slab of 502 atoms, with about 15 Å or more of each crystal, k-points that span 38 Å or more, a Gaussian smearing of 0.1 eV and no search for lower electronic states. Each crystal's potential comes from a bulk run of its own. The plane waves fade out smoothly around 480 eV in r²SCAN, 360 eV in PBEsol and 570 eV in LAK. The conductance per area, G, is averaged over the electrons' energies at 300 K, with the atoms at rest, and is summed over 34 inequivalent k-points in r²SCAN, on a fixed mesh of 8×8. With G₁ and G₂ the perfect crystals' ballistic conductances, the specific resistance is 1/G − (1/G₁ + 1/G₂)/2, a formula that takes the arriving electrons' directions to be randomised. 1 fΩ m² is 10⁻¹⁵ Ω m².", "adhesion": "The work of adhesion parts two materials. A bare lead is left with a perfect, pure face, for which any atoms come from or go to its bulk. Each half keeps the stack's plane lattice, and was shaken and relaxed by r²SCAN, with no search for reconstructions. The energies are single points with 14 k-points and 0.15 eV of smearing, extrapolated to none, each with a search for lower electronic states, which tries other magnetic orders in r²SCAN only. PBEsol and RPBE use r²SCAN's structures, scaled evenly to their own mean volume of the two leads."}, "checks_and_errors": {"resistance": "This method missed its lab check. On sharp joins of 27 pairs of elemental metals, the main method differed from the resistances measured in cold, mostly sputtered multilayers by a factor of 1.8 on average, with 16 too high, and several off by over threefold. A magnet counted by a quarter of the sum of its two spins' resistances. Without the 4 pairs that mix most in those samples the mean factor was 1.6. Where two pairs' measurements differ by over 75%, it ordered them rightly 83% of the time. Through a layer of h-BN it was many orders of magnitude under the one measurement, whose transferred sheet may not have been in clean contact. We found no usable measurement for a conducting liner, a residue or a compound's join. As a second code, SIESTA with TBtrans repeated 88 of our smaller junctions in PBEsol, on the same structures and by the same formula. Of those, 53 had a liner or residue, and 81 were drawn at random. It gave no result on 2 more. It hadn't finished 2 more. Our DFT code's whole resistance differed from SIESTA's by a median 1.9%, and by at most 17%.", "adhesion": "Works of adhesion missed our lab check, on 12 similar pairs, nearly all with Cu. Clean cells at 0 K differed from the measurements, most of which were made hot, by 99% of their size on average (10 too high).", "our_tests_of_these_stacks": "In 12 stacks, longer leads with refined k-points moved the resistance by under 4%, but by 9% through graphene. In eight, denser k-points moved the work by under 1%. Relaxing 4 Å more of each lead moved the work by up to 3%, and the resistance by up to 4% in six joins and by 5, 9 and 21% through three crystalline films. In 12 joins drawn at random, a search of twice the effort from another seed found a form over 0.01 J/m² lower once, by 0.02 J/m². Another orientation can change both values far more. ", "limits": "A real join is often rough, mixed or contaminated. A small repeat has no widely spaced misfit dislocations, and fixes the crystals' orientation and strain."}, "layers_in_r²SCAN": {"lower NiSi": {"crystal": "MnP type", "axes_of_its_indices_A": [5.1, 3.3, 5.6], "surface_cells": 5, "principal_strains_in_the_plane_percent": [2.1, -2.3], "strain_along_the_normal_percent": 0.3}, "upper MoSi2": {"crystal": "C11b", "surface_cells": 8, "principal_strains_in_the_plane_percent": [2.4, -2.1], "strain_along_the_normal_percent": 0.1, "least_angle_between_its_closest_rows_and_those_of_the_crystal_below_deg": 2}, "atoms_added_to_the_lower_and_the_upper_lead's_perfect_face": [2, 0]}, "resistance": {"by_method": {"r²SCAN": {"specific_resistance_fOhm_m2": 14.3, "conductance_per_fOhm_m2": 0.0509, "perfect_crystal's_ballistic_conductance_per_fOhm_m2": {"lower NiSi": 0.559, "upper MoSi2": 0.113}, "percent_of_channels_reflected": {"lower NiSi": 90.9, "upper MoSi2": 54.8}, "percent_that_must_reflect_for_want_of_a_channel_at_the_same_wavevector_of_this_cell": {"lower NiSi": 80.0, "upper MoSi2": 0.0}, "change_in_the_resistance_on_every_other_k_point_percent": -2.6}, "PBEsol": {"specific_resistance_fOhm_m2": 13.4, "conductance_per_fOhm_m2": 0.05413, "perfect_crystal's_ballistic_conductance_per_fOhm_m2": {"lower NiSi": 0.569, "upper MoSi2": 0.118}, "percent_of_channels_reflected": {"lower NiSi": 90.5, "upper MoSi2": 54.3}, "percent_that_must_reflect_for_want_of_a_channel_at_the_same_wavevector_of_this_cell": {"lower NiSi": 79.0, "upper MoSi2": 1.0}, "change_in_the_resistance_on_every_other_k_point_percent": -3.0}, "LAK": {"specific_resistance_fOhm_m2": 15.5, "conductance_per_fOhm_m2": 0.04733, "perfect_crystal's_ballistic_conductance_per_fOhm_m2": {"lower NiSi": 0.553, "upper MoSi2": 0.105}, "percent_of_channels_reflected": {"lower NiSi": 91.4, "upper MoSi2": 55.1}, "percent_that_must_reflect_for_want_of_a_channel_at_the_same_wavevector_of_this_cell": {"lower NiSi": 81.0, "upper MoSi2": 0.0}, "change_in_the_resistance_on_every_other_k_point_percent": -2.1}}, "range_across_methods_as_percent_of_their_mean": 14.7, "what_it_adds_to_a_via_of_10_by_10_nm_in_r²SCAN_ohm": 143, "specific_resistance_if_the_join_scattered_every_electron_at_random_from_r²SCAN's_leads_fOhm_m2": 5.34}, "adhesion": {"lower NiSi | upper MoSi2": {"work_of_adhesion_J_m2": {"r²SCAN": 3.14, "PBEsol": 3.42, "RPBE": 2.62}, "work_functions_of_the_parted_faces_in_r²SCAN_eV": {"lower half": 4.85, "upper half": 4.13}}}, "other_low_forms": [{"r²SCAN_energy_over_the_given_form_J_m2": 0.004, "r²SCAN_specific_resistance_fOhm_m2": 11.4, "doubts": ["Some of these results are doubtful; see the notes after them."], "notes_on_the_results": {"doubts": ["In r²SCAN: a crystal has few channels. "]}}], "with_copper_for_comparison": {"Cu(111) | NiSi(010)": {"specific_resistance_fOhm_m2": {"r²SCAN": 0.787, "PBEsol": 0.759, "LAK": 0.808}, "work_of_adhesion_J_m2": {"r²SCAN": 2.72, "PBEsol": 2.91, "RPBE": 2.0}}, "Cu(111) | MoSi2(110)": {"specific_resistance_fOhm_m2": {"r²SCAN": 14.8, "PBEsol": 13.5, "LAK": 16.3}, "work_of_adhesion_J_m2": {"r²SCAN": 2.84, "PBEsol": 3.14, "RPBE": 2.22}}}, "bonds_and_charges_in_r²SCAN": {"lower NiSi | upper MoSi2": {"spacing_of_the_two_first_layers_A": 2.13, "their_ranges_of_heights_A": [0.75, 0.24], "pairs_of_the_two_materials": {"Si-Si": {"shortest_A": 2.51, "within_2.66_A": {"per_nm2": 4.2, "mean_A": 2.58}}, "Si-Mo": {"shortest_A": 2.42, "within_3.07_A": {"per_nm2": 7.7, "mean_A": 2.57}}, "Ni-Si": {"shortest_A": 2.2, "within_2.89_A": {"per_nm2": 14.1, "mean_A": 2.35}}, "Ni-Mo": {"shortest_A": 2.67, "within_3.3_A": {"per_nm2": 14.1, "mean_A": 2.92}}}, "atoms_at_the_interface": {"lower NiSi": {"Si": {"atoms": 11, "mean_bader_charge_e": 0.33}, "Ni": {"atoms": 11, "mean_bader_charge_e": -0.53}}, "upper MoSi2": {"Mo": {"atoms": 8, "mean_bader_charge_e": 0.19}, "Si": {"atoms": 16, "mean_bader_charge_e": 0.05}}}}, "the leads' deeper relaxed planes": {"lower NiSi": {"Si": {"atoms": 30, "mean_bader_charge_e": 0.51}, "Ni": {"atoms": 30, "mean_bader_charge_e": -0.52}}, "upper MoSi2": {"Mo": {"atoms": 16, "mean_bader_charge_e": 0.15}, "Si": {"atoms": 32, "mean_bader_charge_e": -0.07}}}, "net_bader_charge_e_per_nm2": {"lower NiSi": -1.7, "upper MoSi2": 1.7}}, "notes": ["In r²SCAN, PBEsol and LAK: a crystal has few channels. "], "structure": {"about": "The relaxed slab. Its first 60 atoms and its next 48 are perfect crystal, which the lower and the upper lead continue.", "cell_A": [[11.7924, 0.0, 0.0], [1.2675, 12.0417, 0.0], [0.0, 0.0, 35.0]], "atoms_A": [["Si", 8.818, 3.047, 9.855], ["Si", 11.683, 7.864, 9.855], ["Si", 1.489, 0.639, 9.855], ["Si", 4.354, 5.455, 9.855], ["Si", 7.22, 10.272, 9.855], ["Si", 10.081, 0.249, 9.855], ["Si", 1.154, 5.066, 9.855], ["Si", 4.019, 9.882, 9.855], ["Si", 5.617, 2.657, 9.855], ["Si", 8.483, 7.474, 9.855], ["Ni", 6.314, 0.539, 9.855], ["Ni", 9.18, 5.356, 9.855], ["Ni", 12.045, 10.173, 9.855], ["Ni", 1.851, 2.948, 9.855], ["Ni", 4.716, 7.764, 9.855], ["Ni", 9.459, 10.799, 9.855], ["Ni", 11.057, 3.574, 9.855], ["Ni", 2.131, 8.39, 9.855], ["Ni", 3.729, 1.165, 9.855], ["Ni", 6.594, 5.982, 9.855], ["Si", 8.027, 0.302, 8.177], ["Si", 10.892, 5.119, 8.177], ["Si", 1.965, 9.936, 8.177], ["Si", 3.563, 2.711, 8.177], ["Si", 6.429, 7.527, 8.177], ["Si", 10.557, 9.546, 8.177], ["Si", 0.362, 2.321, 8.177], ["Si", 3.228, 7.138, 8.177], ["Si", 6.093, 11.955, 8.177], ["Si", 7.691, 4.73, 8.177], ["Ni", 9.915, 1.794, 8.177], ["Ni", 0.988, 6.611, 8.177], ["Ni", 3.854, 11.428, 8.177], ["Ni", 5.452, 4.203, 8.177], ["Ni", 8.317, 9.019, 8.177], ["Ni", 0.001, 0.012, 8.177], ["Ni", 2.866, 4.829, 8.177], ["Ni", 5.731, 9.646, 8.177], ["Ni", 7.329, 2.421, 8.177], ["Ni", 10.195, 7.237, 8.177], ["Si", 8.818, 3.047, 6.5], ["Si", 11.683, 7.864, 6.5], ["Si", 1.489, 0.639, 6.5], ["Si", 4.354, 5.455, 6.5], ["Si", 7.22, 10.272, 6.5], ["Si", 10.081, 0.249, 6.5], ["Si", 1.154, 5.066, 6.5], ["Si", 4.019, 9.882, 6.5], ["Si", 5.617, 2.657, 6.5], ["Si", 8.483, 7.474, 6.5], ["Ni", 6.314, 0.539, 6.5], ["Ni", 9.18, 5.356, 6.5], ["Ni", 12.045, 10.173, 6.5], ["Ni", 1.851, 2.948, 6.5], ["Ni", 4.716, 7.764, 6.5], ["Ni", 9.459, 10.799, 6.5], ["Ni", 11.057, 3.574, 6.5], ["Ni", 2.131, 8.39, 6.5], ["Ni", 3.729, 1.165, 6.5], ["Ni", 6.594, 5.982, 6.5], ["Mo", 3.523, 10.666, 25.615], ["Mo", 1.257, 3.14, 25.615], ["Mo", 12.05, 7.655, 25.615], ["Mo", 9.784, 0.129, 25.615], ["Mo", 8.786, 4.645, 25.615], ["Mo", 7.787, 9.16, 25.615], ["Mo", 5.521, 1.634, 25.615], ["Mo", 4.522, 6.15, 25.615], ["Si", 2.997, 1.132, 25.615], ["Si", 1.998, 5.648, 25.615], ["Si", 12.792, 10.164, 25.615], ["Si", 10.525, 2.638, 25.615], ["Si", 9.527, 7.153, 25.615], ["Si", 8.528, 11.669, 25.615], ["Si", 6.262, 4.143, 25.615], ["Si", 5.263, 8.658, 25.615], ["Si", 6.047, 11.168, 25.615], ["Si", 3.781, 3.642, 25.615], ["Si", 2.782, 8.157, 25.615], ["Si", 0.516, 0.631, 25.615], ["Si", 11.309, 5.147, 25.615], ["Si", 10.311, 9.663, 25.615], ["Si", 8.044, 2.136, 25.615], ["Si", 7.046, 6.652, 25.615], ["Mo", 4.022, 8.408, 27.881], ["Mo", 1.756, 0.882, 27.881], ["Mo", 0.758, 5.397, 27.881], ["Mo", 11.551, 9.913, 27.881], ["Mo", 9.285, 2.387, 27.881], ["Mo", 8.286, 6.903, 27.881], ["Mo", 7.287, 11.418, 27.881], ["Mo", 5.021, 3.892, 27.881], ["Si", 4.764, 10.916, 27.881], ["Si", 2.497, 3.39, 27.881], ["Si", 1.499, 7.906, 27.881], ["Si", 11.025, 0.38, 27.881], ["Si", 10.026, 4.895, 27.881], ["Si", 9.027, 9.411, 27.881], ["Si", 6.761, 1.885, 27.881], ["Si", 5.762, 6.401, 27.881], ["Si", 6.546, 8.91, 27.881], ["Si", 4.28, 1.384, 27.881], ["Si", 3.281, 5.9, 27.881], ["Si", 2.283, 10.415, 27.881], ["Si", 11.809, 2.889, 27.881], ["Si", 10.81, 7.405, 27.881], ["Si", 9.811, 11.92, 27.881], ["Si", 7.545, 4.394, 27.881], ["Si", 8.584, 1.351, 16.74], ["Si", 11.838, 8.03, 16.573], ["Si", 1.658, 0.767, 16.432], ["Si", 4.361, 5.322, 16.659], ["Si", 7.194, 10.382, 16.545], ["Si", 11.976, 10.748, 16.42], ["Si", 0.823, 5.185, 16.384], ["Si", 4.103, 9.788, 16.638], ["Si", 5.493, 2.721, 16.543], ["Si", 8.556, 7.163, 16.454], ["Ni", 6.389, 0.639, 16.469], ["Ni", 10.612, 6.226, 17.13], ["Ni", 1.889, 9.172, 17.076], ["Ni", 1.024, 3.029, 16.92], ["Ni", 4.838, 7.636, 16.458], ["Ni", 9.479, 10.888, 16.813], ["Ni", 8.873, 4.58, 16.917], ["Ni", 2.474, 6.735, 16.981], ["Ni", 5.154, 11.933, 17.009], ["Ni", 6.632, 5.701, 16.765], ["Si", 8.004, 0.17, 14.782], ["Si", 10.33, 5.032, 15.084], ["Si", 2.08, 9.952, 14.909], ["Si", 3.505, 2.796, 14.891], ["Si", 6.472, 7.351, 14.98], ["Si", 10.473, 9.636, 14.91], ["Si", 0.262, 2.324, 14.873], ["Si", 3.291, 7.222, 14.837], ["Si", 6.108, 11.962, 14.834], ["Si", 7.717, 4.639, 14.897], ["Ni", 9.829, 1.704, 14.818], ["Ni", 1.068, 6.744, 14.802], ["Ni", 3.898, 11.393, 14.871], ["Ni", 5.465, 4.241, 14.82], ["Ni", 8.28, 8.945, 15.0], ["Ni", 0.052, 0.023, 14.857], ["Ni", 2.823, 4.935, 14.923], ["Ni", 5.78, 9.57, 14.927], ["Ni", 7.266, 2.365, 14.872], ["Ni", 10.298, 7.35, 14.916], ["Si", 8.772, 3.015, 13.224], ["Si", 11.702, 7.9, 13.198], ["Si", 1.514, 0.651, 13.215], ["Si", 4.339, 5.479, 13.213], ["Si", 7.215, 10.213, 13.225], ["Si", 10.076, 0.214, 13.189], ["Si", 1.131, 5.086, 13.242], ["Si", 4.064, 9.881, 13.194], ["Si", 5.602, 2.638, 13.213], ["Si", 8.514, 7.477, 13.244], ["Ni", 6.309, 0.508, 13.164], ["Ni", 9.152, 5.345, 13.138], ["Ni", 12.079, 10.174, 13.188], ["Ni", 1.83, 2.971, 13.202], ["Ni", 4.78, 7.761, 13.171], ["Ni", 9.452, 10.739, 13.127], ["Ni", 11.024, 3.621, 13.283], ["Ni", 2.174, 8.441, 13.2], ["Ni", 3.733, 1.187, 13.239], ["Ni", 6.628, 5.968, 13.195], ["Si", 8.032, 0.306, 11.507], ["Si", 10.906, 5.115, 11.549], ["Si", 1.984, 9.954, 11.52], ["Si", 3.55, 2.712, 11.535], ["Si", 6.453, 7.523, 11.523], ["Si", 10.581, 9.524, 11.515], ["Si", 0.338, 2.352, 11.551], ["Si", 3.238, 7.14, 11.534], ["Si", 6.088, 11.946, 11.523], ["Si", 7.674, 4.703, 11.508], ["Ni", 9.901, 1.799, 11.536], ["Ni", 0.994, 6.619, 11.538], ["Ni", 3.86, 11.446, 11.521], ["Ni", 5.428, 4.195, 11.546], ["Ni", 8.32, 9.005, 11.527], ["Ni", 0.007, 0.03, 11.541], ["Ni", 2.855, 4.835, 11.517], ["Ni", 5.738, 9.642, 11.52], ["Ni", 7.306, 2.411, 11.513], ["Ni", 10.197, 7.237, 11.519], ["Mo", 0.78, 5.337, 18.884], ["Mo", 11.54, 9.972, 18.81], ["Mo", 9.284, 2.364, 18.877], ["Mo", 8.286, 6.916, 18.851], ["Mo", 7.288, 11.339, 18.841], ["Mo", 5.035, 3.894, 18.784], ["Mo", 3.982, 8.432, 18.862], ["Mo", 1.747, 0.908, 18.875], ["Si", 1.536, 7.835, 18.894], ["Si", 11.049, 0.404, 18.873], ["Si", 10.062, 4.849, 18.898], ["Si", 9.022, 9.368, 18.715], ["Si", 6.763, 1.84, 18.66], ["Si", 5.736, 6.554, 18.694], ["Si", 4.791, 10.809, 18.905], ["Si", 2.47, 3.441, 18.833], ["Si", 3.274, 5.79, 18.874], ["Si", 2.241, 10.562, 18.823], ["Si", 11.763, 2.858, 18.896], ["Si", 10.76, 7.549, 18.882], ["Si", 9.817, 11.924, 18.868], ["Si", 7.532, 4.342, 18.771], ["Si", 6.561, 8.868, 18.839], ["Si", 4.291, 1.319, 18.867], ["Mo", 1.264, 3.14, 21.095], ["Mo", 12.046, 7.672, 21.072], ["Mo", 9.777, 0.133, 21.1], ["Mo", 8.781, 4.632, 21.073], ["Mo", 7.791, 9.155, 21.085], ["Mo", 5.52, 1.624, 21.057], ["Mo", 4.528, 6.146, 21.059], ["Mo", 3.513, 10.67, 21.084], ["Si", 2.004, 5.651, 21.102], ["Si", 12.783, 10.173, 21.062], ["Si", 10.527, 2.632, 21.129], ["Si", 9.523, 7.146, 21.085], ["Si", 8.525, 11.662, 21.079], ["Si", 6.26, 4.145, 21.037], ["Si", 5.261, 8.65, 21.083], ["Si", 3.008, 1.132, 21.086], ["Si", 3.794, 3.631, 21.061], ["Si", 2.779, 8.162, 21.086], ["Si", 0.511, 0.635, 21.106], ["Si", 11.305, 5.158, 21.095], ["Si", 10.291, 9.679, 21.065], ["Si", 8.022, 2.132, 21.095], ["Si", 7.032, 6.637, 21.054], ["Si", 6.051, 11.15, 21.094], ["Mo", 1.756, 0.88, 23.355], ["Mo", 0.757, 5.404, 23.351], ["Mo", 11.55, 9.91, 23.349], ["Mo", 9.278, 2.387, 23.353], ["Mo", 8.286, 6.898, 23.347], ["Mo", 7.286, 11.419, 23.352], ["Mo", 5.023, 3.89, 23.342], ["Mo", 4.024, 8.406, 23.351], ["Si", 2.504, 3.39, 23.352], ["Si", 1.499, 7.91, 23.355], ["Si", 11.022, 0.376, 23.361], ["Si", 10.022, 4.897, 23.351], ["Si", 9.027, 9.409, 23.35], ["Si", 6.755, 1.883, 23.353], ["Si", 5.764, 6.398, 23.345], ["Si", 4.761, 10.915, 23.355], ["Si", 4.284, 1.382, 23.339], ["Si", 3.289, 5.9, 23.342], ["Si", 2.279, 10.414, 23.354], ["Si", 11.811, 2.891, 23.364], ["Si", 10.807, 7.409, 23.355], ["Si", 9.807, 11.917, 23.358], ["Si", 7.537, 4.393, 23.347], ["Si", 6.55, 8.904, 23.343], ["Si", 10.458, 2.959, 16.646], ["Ni", 3.349, 2.307, 17.081]]}, "run_times": ["r²SCAN relaxation of a bulk crystal, in our DFT code, 2 runs (3 to 8 atoms): 15 to 23 s each on 16 vCPUs (AMD EPYC, Intel Xeon).", "r²SCAN relaxation of the bulk crystals on their common plane lattice, in our DFT code (8 atoms): 126 s on 16 vCPUs (Intel Xeon).", "search for the stack's forms with the learned potentials PET-MAD-XS and PET-MAD, 4 runs (260 to 262 atoms): 1,792 to 3,303 s each on 16 vCPUs (AMD EPYC, Intel Xeon).", "r²SCAN relaxation of the stack, in our DFT code, 8 runs (258 to 264 atoms): 32 to 66 s each on one H100.", "r²SCAN single point of a strained bulk crystal, in our DFT code (8 atoms): 85 s on 16 vCPUs (AMD EPYC).", "r²SCAN single point, in our DFT code, 3 runs (120 to 262 atoms): 62 to 139 s each on one H100.", "r²SCAN relaxation of one of the parted halves, in our DFT code (140 atoms): 15 s on one H100.", "r²SCAN single point, in our DFT code (140 atoms): 847 s on 32 vCPUs (AMD EPYC).", "PBEsol relaxation of a bulk crystal, in our DFT code, 2 runs (3 to 8 atoms): 26 to 32 s each on 16 vCPUs (AMD EPYC, Intel Xeon).", "PBEsol single point, in our DFT code, 3 runs (120 to 262 atoms): 32 to 60 s each on one H100.", "RPBE relaxation of a bulk crystal, in our DFT code, 2 runs (3 to 8 atoms): 24 to 25 s each on 16 vCPUs (AMD EPYC, Intel Xeon).", "RPBE single point, in our DFT code, 3 runs (120 to 262 atoms): 33 to 84 s each on one H100.", "r²SCAN relaxation of one of the parted halves, in our DFT code (120 atoms): 132 s on 32 vCPUs (AMD EPYC).", "PBEsol single point of a strained bulk crystal, in our DFT code (8 atoms): 141 s on 16 vCPUs (Intel Xeon).", "RPBE single point of a strained bulk crystal, in our DFT code (8 atoms): 268 s on 16 vCPUs (Intel Xeon).", "r²SCAN transmission in our DFT code, 2 runs (502 atoms): 310 to 320 s each on one H100.", "PBEsol transmission in our DFT code (502 atoms): 176 s on one H100.", "LAK transmission in our DFT code (502 atoms): 575 s on one H100."]}